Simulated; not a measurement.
{"formula": "CdVBr4", "space_group": "C2/m", "property": "relaxed structure and formation energy", "method": {"name": "r²SCAN+U+rVV10 (U = 1 eV on V)", "program": "dft", "known_error": "On oxides and halides with a U in our tests, it missed measured formation enthalpies by 0.03 eV per atom and volumes by 2% on average. Its competing phases and elements may have used any of our builds. Put on one zero, their energies agreed within 0.13 meV per atom in nine of ten, but about one magnetic run in fifty ended in another state."}, "notes": ["A learned potential took the relaxation's first steps, and DFT finished it. No distortion of lower symmetry was looked for, except any that an order of spins or orbitals brings, so the crystal may be unstable against one.", "The hull is built from a list of measured and predicted phases of these elements, in the same method. Most of those were relaxed by a learned potential and then loosely by DFT, which in a few left the potential's cell as it was.", "The energies of the metals with a U, and of O₂, F₂ and Cl₂, each have a shift that is fitted to measured formation enthalpies.", "A label such as Br1 counts that element's sites, in the structure's order.", "The formation energy is relative to hcp Cd, V's fitted energy and solid Br₂.", "Our list of phases has no other structure of this formula, so none was compared.", "Its gap is called direct or indirect in the zone of the magnetic cell, which is twice as large as the crystal's primitive cell and folds its bands.", "In our tests on five chlorides and bromides, the gap in r²SCAN with a U was up to 1.5 eV too narrow.", "r²SCAN+U+rVV10 can choose the wrong magnetic order, or give one to a crystal that really has none."], "structure": {"cell": {"a": 14.171, "b": 3.891, "c": 6.783, "beta": 118.77}, "sites": [["Cd", "2a", 0, 0, 0], ["V", "2d", 0, 0.5, 0.5], ["Br", "4i", 0.1206, 0, 0.4666], ["Br", "4i", 0.3766, 0, 0.0563]], "relaxed_in": "r²SCAN+U+rVV10 (U = 1 eV on V)", "before_relaxation": {"source": "a calculated one from the Alexandria database", "space_group": "C2/m", "cell": {"a": 14.65, "b": 3.934, "c": 6.919, "beta": 111.77}, "sites": [["Cd", "2a", 0, 0, 0], ["V", "2d", 0, 0.5, 0.5], ["Br", "4i", 0.1075, 0, 0.435], ["Br", "4i", 0.3881, 0, 0.1004]]}}, "values": {"formation_energy_eV_per_atom": -1.123, "energy_above_hull_meV_per_atom": 5, "band_gap_eV": 2.43, "gap_is_direct": false, "least_direct_gap_eV": 2.5, "density_g_per_cm3": 4.89, "volume_Å3_per_atom": 27.32, "magnetic_order": "antiferromagnetic", "kind_of_order_is_decided_in_this_method": true, "net_moment_μB_per_formula_unit": 0.0, "dimensions_of_bonding": 2, "is_polar": false, "nearest_neighbours_Å": {"V–Br": 2.66, "Cd–Br": 2.76}, "neighbours": {"Cd": "6 Br (4 at 2.76 and 2 at 2.78 Å) [CdBr₆ octahedron, angles 86 to 94°]", "V": "6 Br (2 at 2.66 and 4 at 2.67 Å) [VBr₆ octahedron, angles 86 to 94°]", "Br1": "2 V at 2.67 Å and 1 Cd at 2.78 Å", "Br2": "1 V at 2.66 Å and 2 Cd at 2.76 Å"}, "shortest_distances_of_other_pairs_Å": {"Cd–Cd": 3.89, "V–V": 3.89, "Cd–V": 3.91}, "lowest_mixture_of_other_formulas": [{"formula": "VBr2", "space_group": "P-3m1", "share_of_atoms": 0.5, "formation_energy_eV_per_atom": -1.209, "structure_is_from": "the Materials Project"}, {"formula": "CdBr2", "space_group": "P6_3mc", "share_of_atoms": 0.5, "formation_energy_eV_per_atom": -1.048, "structure_is_from": "the Materials Project"}], "energy_above_that_mixture_meV_per_atom": 5}, "notes_on_the_results": {"notes": ["Through its 6 Br, Cd shares edges with 2 Cd and 4 V. Through its 6 Br, V shares edges with 4 Cd and 2 V.", "The strongest bonds, judged by their lengths, form layers, and the shortest contact between those is Br–Br at 3.82 Å.", "Occupations of the d shells' natural orbitals, out of 1 for each spin, with U = 1 eV on V: V, majority 0.99 × 3, 0.17 × 2 and minority 0.13 × 2, 0.03 × 3."]}, "run_times": {"relaxation_and_ground_state": ["The learned potential PET-OMat, first guess at the structure, which DFT may not use (6 atoms): 9 s on 4 vCPUs (Intel Xeon).", "r²SCAN+U+rVV10 single point, 14 runs: from 6 s (6 atoms, 45 k-points, light settings) to 28 s (6 atoms, 128 k-points, spin-polarised, light settings) on 4 vCPUs (Intel Xeon), summing to 2.9 min.", "r²SCAN+U+rVV10 single point, 5 runs (12 atoms, spin-polarised, light settings): from 4 s (30 k-points) to 16 s (60 k-points) on 16 vCPUs, summing to 38 s.", "r²SCAN+U+rVV10 relaxation, 5 runs (spin-polarised): from 7 s (6 atoms, 60 k-points, 2 steps) to 18 s (12 atoms, 135 k-points, 3 steps) on 16 vCPUs, summing to 59 s.", "r²SCAN+U+rVV10 single point with band energies, 2 runs (12 atoms, 135 k-points, spin-polarised): 13 s (bands at 99 k-points) and 19 s (bands at 21 k-points) on 16 vCPUs.", "Together these used 46 vCPU-minutes."]}}